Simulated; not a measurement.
{"formula": "NaCu3V4O12", "space_group": "Im-3", "property": "band gap", "method": {"name": "HSE06, without phonons or spin–orbit coupling", "program": "dft", "known_error": "In our tests on 44 magnetic insulators of 3d metals, HSE06 missed the measured gap, mostly an edge of absorption, by 0.7 eV on average, and was usually too wide."}, "notes": ["The least direct gap is taken within one spin.", "HSE06's band edges were sought on its k-mesh, at points where the ground state's bands lie at or near their edges, and where its own levels pointed to a narrower gap. So a place that symmetry doesn't fix is usually taken from those bands, and is only rough.", "HSE06 can hold up moments and open a false gap in a compound that is really a metal, as many with one d electron or a mixed valence are.", "Coordinates of k are in the reciprocal axes of the conventional cell.", "The remaining notes are on the crystal's structure and ground state.", "r²SCAN binds monovalent Cu in oxides too weakly against divalent Cu and the metal, by about 0.1 eV for each Cu atom in our test against measurement. So it makes Cu₂O unstable against CuO and Cu, though the real one is stable.", "Without a U, r²SCAN can turn an insulating oxide or halide with moments into a metal.", "r²SCAN can give a metal moments that are too large, or that the real one lacks, and can choose the wrong order."], "caution": "Some of these results are doubtful; see the notes after them.", "values": {"band_gap_eV": 1.07, "gap_type": "indirect", "valence_top_at": "near k = (0.4, 0.4, 0)", "conduction_bottom_at": "H", "least_direct_gap_eV": 1.25, "least_direct_gap_at": "H", "sizes_of_the_largest_moments_within_atomic_spheres_μB": {"V": 0.75, "Cu": 0.7}}, "structure": {"cell": {"a": 7.222}, "sites": [["Na", "2a", 0, 0, 0], ["Cu", "6b", 0, 0.5, 0.5], ["V", "8c", 0.25, 0.25, 0.25], ["O", "24g", 0, 0.186, 0.3028]], "relaxed_in": "r²SCAN", "starting_structure": "a calculated one from the Materials Cloud three-dimensional crystals database, as copied in the data set Massive Atomic Diversity"}, "ground_state": {"method": "r²SCAN", "program": "dft", "energy_above_hull_meV_per_atom": 33, "band_gap_eV": 0.0, "magnetic_order": "ferrimagnetic"}, "notes_on_the_results": {"notes": ["Both edges belong to the spin of the negative moments.", "HSE06's state is the lower of two that were found with the d or f orbitals filled differently, by 42 meV per atom.", "The structure was relaxed as a metal's, since r²SCAN leaves it no gap."]}, "run_times": {"this_property": ["HSE06 single point with band energies, 3 runs (20 atoms, 5×5×5 k-mesh, spin-polarised): from 8.9 min (bands at 7 k-points) to 12 min (bands at 9 k-points) on 16 vCPUs (AMD EPYC), summing to 33 min.", "PBEsol+U single point, 4 runs (20 atoms, 3×3×3 k-mesh, spin-polarised): 19 to 79 s each on 4 vCPUs (AMD EPYC), summing to 3.4 min.", "PBEsol+U search for the lowest filling of the orbitals (20 atoms, 3×3×3 k-mesh, spin-polarised, light settings): 5.2 min on 4 vCPUs (AMD EPYC).", "PBEsol+U single point (20 atoms, 3×3×3 k-mesh, spin-polarised): 17 s on 4 vCPUs (AMD EPYC).", "Together these used 9.3 vCPU-hours."]}}